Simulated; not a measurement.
{"formula": "Nb2PtSn", "space_group": "P4/mmm", "property": "electric field gradients and quadrupole couplings", "method": {"name": "r²SCAN", "program": "dft", "known_error": "These runs use's own PAW data, which differ from the ground state's."}, "notes": ["The gradients are for atoms at rest. Vzz is the tensor's principal value of largest size. A coupling is the size of eQVzz/h, for the isotope's tabulated quadrupole moment Q (Stone, IAEA, INDC(NDS)-0833, 2021).", "Spin–orbit coupling is left out, which can move the gradients at and beside Pt and Sn. In our tests it moved some heavy elements' by next to nothing, and Bi's in Bi₂Se₃ by over half.", "We haven't compared a gradient at Pt with measurement, so the known error doesn't cover it."], "caution": "Some of these results are doubtful; see the notes after them.", "structure": {"cell": {"a": 3.993, "c": 4.45}, "sites": [["Nb", "2e", 0, 0.5, 0.5], ["Pt", "1a", 0, 0, 0], ["Sn", "1c", 0.5, 0.5, 0]], "relaxed_in": "r²SCAN", "starting_structure": "a calculated one from the Alexandria database"}, "values": {"sites": {"Nb": {"Vzz_1e21_V_per_m2": -5.21, "asymmetry": 0.26, "isotope": "93Nb", "quadrupole_coupling_size_MHz": 40.3, "highest_NQR_line_MHz": 6.68}, "Pt": {"Vzz_1e21_V_per_m2": -23.5, "asymmetry": 0.0, "Vzz_axis": "along c"}, "Sn": {"Vzz_1e21_V_per_m2": -13.0, "asymmetry": 0.0}}}, "ground_state": {"method": "r²SCAN", "program": "dft", "energy_above_hull_meV_per_atom": 72, "magnetic_order": "none"}, "notes_on_the_results": {"notes": ["By Löwdin's projections in the DFT code, Pt's d orbitals hold 8.94 electrons, and dxy + dx²−y² − (dxz + dyz)/2 − dz² is +0.05, with z along the axis of Vzz. These counts move charge from anions to cations, so they compare only between sites with like neighbours, and to about 0.03 electron. A positive imbalance makes Vzz more positive, but uneven p orbitals, which aren't counted, often outweigh it.", "The gradient at Pt is what is left of large parts that cancel.", "At Nb and Sn, a coarser mesh of k-points may change the gradient by up to a quarter, or by 0.04 × 10²¹ V/m² where it is small."]}, "run_times": {"this_property": ["r²SCAN single point with electric field gradients (4 atoms, 13,600 k-points): 1.9 min on 4 vCPUs (Intel Xeon).", "r²SCAN single point with electric field gradients on a coarser k-mesh as a check (4 atoms, 5,400 k-points): 78 s on 4 vCPUs (Intel Xeon).", "r²SCAN single point (4 atoms, 2,880 k-points): 19 s on 4 vCPUs (AMD EPYC).", "Together these used 14 vCPU-minutes."]}}